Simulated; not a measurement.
{"formula": "BaAu2", "space_group": "I4_1/amd", "property": "Mössbauer parameters", "of": {"nucleus": "197Au"}, "method": {"name": "r²SCAN", "program": "dft", "known_error": "Those of linear gold(I) were 11 to 38% too small, and those of square-planar gold(III) up to 1.9 mm/s off, most of all where the measured one is near zero."}, "notes": ["Spin–orbit coupling is left out, which can move the gradients at and beside Au. In our tests it moved some heavy elements' by next to nothing, and Bi's in Bi₂Se₃ by over half.", "The line was fitted to shifts from −1.47 to +2.45 mm/s, so one outside that range may be further off."], "caution": "The crystal's structure or ground state is in some doubt; see the notes after the results.", "structure": {"origin_choice": 2, "cell": {"a": 4.493, "c": 17.288}, "sites": [["Ba", "4a", 0, 0.75, 0.125], ["Au", "8e", 0, 0.25, 0.2959]], "relaxed_in": "r²SCAN", "starting_structure": "a calculated one from the Alexandria database"}, "values": {"sites": {"Au": {"isomer_shift_mm_per_s": null, "quadrupole_splitting_mm_per_s": 3.57, "Vzz_1e21_V_per_m2": 32.6, "asymmetry": 0.43, "Vzz_axis": "at right angles to c"}}}, "ground_state": {"method": "r²SCAN", "program": "dft", "energy_above_hull_meV_per_atom": 18, "magnetic_order": "none"}, "notes_on_the_results": {"notes": ["The parameters are for atoms at rest. Velocities are for the γ ray of 77.3 keV. The splitting has the sign of eQVzz, for the ground level's tabulated quadrupole moment Q of +547 mb (Stone, IAEA, INDC(NDS)-0833, 2021).", "At Au the isomer shift comes out as +5.24 mm/s.", "By Löwdin's projections in the DFT code, Au's d orbitals hold 9.74 electrons, and dxy + dx²−y² − (dxz + dyz)/2 − dz² is −0.01, with z along the axis of Vzz. These counts move charge from anions to cations, so they compare only between sites with like neighbours, and to about 0.03 electron. A positive imbalance makes Vzz more positive, but uneven p orbitals, which aren't counted, often outweigh it.", "The isomer shift is against a source in Pt, from the density at the nucleus by a straight line that is fitted to the measured shifts of 12 sites. It misses those by nearly a fifth of their range, so the shift isn't given as a value.", "The remaining notes are on the crystal's structure and ground state.", "The crystal lies 18 meV per atom above another structure of this formula, a measured one (COD 1510358) in space group P6/mmm."]}, "run_times": {"this_property": ["r²SCAN single point with electric field gradients (6 atoms, 2,352 k-points): 1.7 min on 4 vCPUs (Intel Xeon).", "r²SCAN single point with electric field gradients on a coarser k-mesh as a check (6 atoms, 1,125 k-points): 14 s on 4 vCPUs (Intel Xeon).", "r²SCAN single point (6 atoms, 512 k-points): 9 s on 4 vCPUs (AMD EPYC).", "Together these used 8.3 vCPU-minutes."]}}